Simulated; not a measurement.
{"film": "amorphous Y₂O₃", "guest": "Cr", "method": "Plane-wave PAW DFT in our DFT code, at Γ, in fixed periodic cells with one added atom of the guest. Many starts were proposed by a learned potential, and r²SCAN found every structure here, with a cutoff of 330 eV, coarse grids and a held total spin. Energies are single points at those structures, with a free spin and the program's search for lower electronic states, in r²SCAN, r²SCAN+rVV10 and PBEsol at 570 eV, and in HSE06 and DD-PBE0 at 510 eV. (The cutoffs are smooth, and the program's warnings quote their upper ends, 10% higher.) Another method may prefer another site, spin or path than r²SCAN's. DD-PBE0 is PBE0 with 1/ε∞ of exact exchange, here 0.26. A full shell with a wide gap was tested for a magnetic state only in r²SCAN. There is no spin–orbit coupling, and no thermal or zero-point term. A cell's highest filled and lowest empty Kohn–Sham levels are given where they lie at the guest, shifted for its images, which can put them outside the gap.", "cells": "The film is modelled by 6 periodic cells, with no surface, which were chosen from 12 for a low energy and a wide gap. First the learned potential PET-MAD-S 1.6 quenched them from the melt at a median rate of about 600 K/ps, with springs to keep hot anions from pairing. r²SCAN, in an earlier build of our DFT code, then aged each by keeping whichever of over 100 local disturbances lowered it, and r²SCAN+rVV10 relaxed it to zero stress. This record uses 1 of them. Cell 1 is left out, as its film partly crystallised during the searches.", "check_against_measurements": "We found no measured energy of solution or charge level to check these against. Ten ions' bonds in silica, two silicate glasses and As₂Se₃ were a mean of 3.7% from those in X-ray absorption, and mostly too long, which missed our mark of 3%. The measured ions have compensating charges nearby, which these lack, and six are in a glass of another composition.", "known_errors": "Cells scatter by a median 0.14 eV, and in 10 trials another seed's first search moved the stablest energy by a mean of 0.15 eV (each about 6% of a typical one), and at worst by 0.65 eV. In cells four times as large, 9 energies at charge +1 moved by a mean of 0.02 eV (about 1%), 16 at +2 by 0.10 eV (2%), and 10 at higher charges by 0.25 eV (5%), and at worst by 0.53 eV. About a tenth of charged sites have a potential that is centred away from the guest, and can be further off. VASP's r²SCAN, at the same structures, differed from 21 energies of solution by a mean of 0.04 eV (1.5%). A search twice as hard found a site over 0.1 eV lower for 16 of 81 charges, and ended that much higher for 3. Real films have rarer and deeper sites, and other defects, than a few small cells do, and their density may differ.", "film_alone": {"atoms_in_a_cell": {"O": 63, "Y": 42}, "density_g_per_cm3": 5.19, "r²SCAN_permittivity_at_Γ_as_a_median_of_three_cells": {"static": 17.87, "optical": 3.85}, "gap_at_Γ_eV": {"r²SCAN": 4.22, "r²SCAN+rVV10": 4.15, "PBEsol": 3.64, "HSE06": 5.21, "DD-PBE0": 6.03}}, "definitions": "An energy of solution is that of moving one atom from its own crystal (antiferromagnetic bcc Cr, relaxed in each semilocal method on a dense mesh), or from the vacuum, to the lowest site found in a cell. Any electrons go to or from the middle of that method's gap. A real contact sets another Fermi level, and each eV higher adds the charge × 1 eV, so a negative energy needn't mean that the metal dissolves. A charge is the whole cell's, and needn't be the guest's oxidation state. Its images are corrected by Kumagai and Oba's scheme. Charges from 0 to +4 were tried. A learned potential relaxed over 100 starts in a cell, in its voids and its bonds, and at each charge r²SCAN relaxed the lowest few and some others. In cell 1 r²SCAN also started from low sites found there for Cu, Co and Al. In cell 2 r²SCAN also started from low sites found there for Ni and Fe. The guest replaces no atom, so a slow reaction with the film could end lower. A charge has values only if r²SCAN leaves no loose electron, hole or spin in the film in at least half of the cells, though the film's own bonds may take up or give a pair of electrons. A level under 0 or over the gap lies in a band. Two of the film's atoms count as bonded up to 0.33 Å over their covalent radii's sum, unless both are Si, Ge, B or P and they share two or more N, O or C neighbours. A bond is listed as broken or made only if their distance also changes by over 0.5 Å, and a metal's contacts with metals, Si or Ge aren't listed.", "stablest_charge_at_mid-gap": {"r²SCAN": "+3", "r²SCAN+rVV10": "+3", "PBEsol": "+3", "HSE06": "+3", "DD-PBE0": "+3"}, "its_mean_energy_of_solution_eV": {"from_its_crystal": {"r²SCAN": -0.97, "r²SCAN+rVV10": -1.16, "PBEsol": -0.17}, "from_the_free_atom": {"r²SCAN": -4.45, "r²SCAN+rVV10": -4.91, "PBEsol": -4.92, "HSE06": -4.47, "DD-PBE0": -4.59}}, "references'_moments_μB": {"the_free_atom": 6.0, "an_atom_of_its_crystal": {"r²SCAN": 2.4, "r²SCAN+rVV10": 2.4, "PBEsol": 0.0}}, "mean_charge_levels_over_the_valence_edge_eV": {"r²SCAN": {"+4/+3": 1.14, "+3/+2": 2.49, "+2/+1": 3.25, "+1/0": 3.52}, "r²SCAN+rVV10": {"+4/+3": 1.13, "+3/+2": 2.49, "+2/+1": 3.24, "+1/0": 3.5}, "PBEsol": {"+4/+3": 1.39, "+3/+2": 2.21, "+2/+1": 2.5, "+1/0": 3.36}, "HSE06": {"+4/+3": 1.57, "+3/+2": 2.91, "+2/+1": 4.1, "+1/0": 4.28}, "DD-PBE0": {"+4/+3": 1.97, "+3/+2": 3.35, "+2/+1": 4.57, "+1/0": 4.73}}, "methods_agree_on": {"the_stablest_charge": true, "the_sign_from_its_crystal": true, "the_sign_from_the_free_atom": true}, "by_charge": {"0": {"mean_from_its_crystal_eV": {"r²SCAN": 1.97, "r²SCAN+rVV10": 1.83, "PBEsol": 2.44}, "mean_from_the_free_atom_eV": {"r²SCAN": -1.52, "r²SCAN+rVV10": -1.92, "PBEsol": -2.31, "HSE06": -0.99, "DD-PBE0": -1.0}, "r²SCAN_lowest_sites": {"cell 2": {"from_its_crystal_eV": 1.97, "film's_bonds_changed": {"broken": {"Y–O": 13}, "made": {"Y–O": 9}}, "neighbours_Å": "O 1.97, O 1.98, O 2.10, Y 3.06, Y 3.17", "guest's_Bader_charge_e": 0.44, "cell's_moment_μB": 4.0, "guest's_Hirshfeld_moment_μB": 3.54, "highest_filled_level": {"over_the_film's_valence_edge_eV": 2.86, "share_on_the_guest": 0.31}, "atoms_within_3.6_Å_of_the_guest_xyz": "O 1.02 -1.18 1.19; O -1.03 1.50 -0.77; O -1.77 -1.04 0.47; O 0.82 1.78 1.99; Y -2.84 0.93 0.66; Y 2.89 -0.21 -1.00; Y -0.10 3.11 0.41; Y -0.83 -1.80 2.45; Y -0.09 -2.12 -2.35; Y 0.18 1.36 -2.87; O 1.92 -2.25 -1.35"}}}, "+1": {"mean_from_its_crystal_eV": {"r²SCAN": 0.56, "r²SCAN+rVV10": 0.41, "PBEsol": 0.9}, "mean_from_the_free_atom_eV": {"r²SCAN": -2.93, "r²SCAN+rVV10": -3.34, "PBEsol": -3.85, "HSE06": -2.67, "DD-PBE0": -2.71}, "r²SCAN_lowest_sites": {"cell 2": {"from_its_crystal_eV": 0.56, "charge_correction_in_that_eV": 0.06, "film's_bonds_changed": {"broken": {"Y–O": 10}, "made": {"Y–O": 10}}, "neighbours_Å": "O 1.97, O 2.00, O 2.02, O 2.12, Y 2.84", "guest's_Bader_charge_e": 0.92, "cell's_moment_μB": 3.0, "guest's_Hirshfeld_moment_μB": 2.88, "highest_filled_level": {"over_the_film's_valence_edge_eV": 2.71, "share_on_the_guest": 0.45}, "atoms_within_3.6_Å_of_the_guest_xyz": "O 1.05 -1.41 0.89; O -0.79 1.36 -1.24; O -1.54 -1.13 -0.64; O 0.92 1.45 1.23; Y -2.72 0.82 0.08; Y -0.08 3.06 -0.14; Y -0.62 -2.17 2.26; Y -0.83 1.39 2.79; Y 2.99 -0.67 -1.29; O 1.64 -2.37 -1.75; O 0.18 -0.43 3.40; Y 2.30 -0.45 2.51; O 2.05 0.65 -2.77; Y -0.36 -2.24 -2.74"}}}, "+2": {"mean_from_its_crystal_eV": {"r²SCAN": -0.59, "r²SCAN+rVV10": -0.75, "PBEsol": 0.22}, "mean_from_the_free_atom_eV": {"r²SCAN": -4.07, "r²SCAN+rVV10": -4.5, "PBEsol": -4.53, "HSE06": -4.16, "DD-PBE0": -4.26}, "r²SCAN_lowest_sites": {"cell 2": {"from_its_crystal_eV": -0.59, "charge_correction_in_that_eV": 0.32, "film's_bonds_changed": {"broken": {"Y–O": 5}, "made": {"Y–O": 4}}, "neighbours_Å": "O 1.95, O 2.00, O 2.03, O 2.05", "guest's_Bader_charge_e": 1.35, "cell's_moment_μB": 4.0, "guest's_Hirshfeld_moment_μB": 3.47, "highest_filled_level": {"over_the_film's_valence_edge_eV": 1.17, "share_on_the_guest": 0.74}, "atoms_within_3.6_Å_of_the_guest_xyz": "O -1.37 0.37 1.33; O 1.42 -0.34 -1.37; O 1.58 0.33 1.23; O -1.40 -0.78 -1.28; Y 0.11 2.01 2.13; Y 0.25 -2.12 -2.13; Y 2.79 -1.40 0.13; Y -2.44 -1.99 0.41; O -1.25 2.70 -1.37; O 1.22 3.04 0.52; O 1.31 -3.09 -0.51; O -0.95 -2.85 1.64; Y -2.12 1.03 -2.50; Y 1.24 0.85 -3.22; Y 3.00 1.95 -0.27"}}}, "+3": {"mean_from_its_crystal_eV": {"r²SCAN": -0.97, "r²SCAN+rVV10": -1.16, "PBEsol": -0.17}, "mean_from_the_free_atom_eV": {"r²SCAN": -4.45, "r²SCAN+rVV10": -4.91, "PBEsol": -4.92, "HSE06": -4.47, "DD-PBE0": -4.59}, "r²SCAN_lowest_sites": {"cell 2": {"from_its_crystal_eV": -0.97, "charge_correction_in_that_eV": 0.59, "film's_bonds_changed": {"broken": {"Y–O": 14}, "made": {"Y–O": 18}}, "neighbours_Å": "O 1.91, O 1.92, O 1.95, O 2.02, O 2.08", "guest's_Bader_charge_e": 1.78, "cell's_moment_μB": 3.0, "guest's_Hirshfeld_moment_μB": 2.64, "highest_filled_level": {"over_the_film's_valence_edge_eV": 0.81, "share_on_the_guest": 0.64}, "lowest_empty_level": {"over_the_film's_valence_edge_eV": 2.62, "share_on_the_guest": 0.64}, "atoms_within_3.6_Å_of_the_guest_xyz": "O -0.51 -1.27 1.33; O 1.72 0.63 0.58; O 0.01 -1.49 -1.27; O -0.38 1.06 -1.67; O -0.88 1.49 1.16; Y -1.76 2.47 -0.68; Y -1.94 -0.71 -2.39; Y -1.70 0.11 2.72; Y 1.02 -3.08 -0.09; Y 1.13 2.30 2.14"}}}, "+4": {"mean_from_its_crystal_eV": {"r²SCAN": 0.0, "r²SCAN+rVV10": -0.22, "PBEsol": 0.26}, "mean_from_the_free_atom_eV": {"r²SCAN": -3.49, "r²SCAN+rVV10": -3.97, "PBEsol": -4.49, "HSE06": -3.43, "DD-PBE0": -3.54}, "r²SCAN_lowest_sites": {"cell 2": {"from_its_crystal_eV": 0.0, "charge_correction_in_that_eV": 1.11, "film's_bonds_changed": {"broken": {"Y–O": 16}, "made": {"Y–O": 19}}, "neighbours_Å": "O 1.78, O 1.78, O 1.80, O 1.94, O 2.12", "guest's_Bader_charge_e": 2.0, "cell's_moment_μB": 2.0, "guest's_Hirshfeld_moment_μB": 1.82, "highest_filled_level": {"over_the_film's_valence_edge_eV": -0.13, "share_on_the_guest": 0.6}, "lowest_empty_level": {"over_the_film's_valence_edge_eV": 1.59, "share_on_the_guest": 0.62}, "atoms_within_3.6_Å_of_the_guest_xyz": "O 1.61 0.56 0.51; O -0.67 -1.14 1.19; O -0.54 0.94 -1.44; O 0.10 -1.47 -1.26; O -0.94 1.51 1.16; Y -1.91 2.49 -0.68; Y -1.96 -0.69 -2.45; Y -1.85 0.16 2.70; Y 1.05 2.34 2.10; Y 1.05 -3.19 -0.24; Y 3.15 -0.84 1.49"}}}}, "run_times": ["the guest's starting places, by geometry alone: 13 s on 4 vCPUs (AMD EPYC 9755).", "relaxations with a learned potential, and not DFT, 10 runs (106 atoms): 4 to 15 s each on one shared H100.", "relaxations at each charge, in r²SCAN at the searches' cutoff, in our DFT code (106 atoms): 347 s on one H100.", "relaxations at each charge, in r²SCAN at the searches' cutoff, in our DFT code, 5 runs (106 atoms): 904 to 2,283 s each on 4 vCPUs (AMD EPYC 9755).", "relaxations of the film with the guest taken out, in r²SCAN at the searches' cutoff, in our DFT code, 3 runs (105 atoms): 304 to 893 s each on 4 vCPUs (AMD EPYC 9755).", "single points in r²SCAN, with the search for lower states, in our DFT code, 3 runs (105 atoms): 163 to 382 s each on 8 vCPUs (AMD EPYC 9755).", "single points in r²SCAN, then r²SCAN+rVV10, then PBEsol, with the search for lower states, in our DFT code, 6 runs (105 to 106 atoms): 120 to 394 s each on 8 vCPUs (AMD EPYC, AMD EPYC 9755).", "single points in HSE06, then DD-PBE0, with the search for lower states, in our DFT code (105 atoms): 14 s on one H200.", "single points in HSE06, then DD-PBE0, with the search for lower states, in our DFT code, 5 runs (106 atoms): 28 to 38 s each on one H100.", "the free atom in r²SCAN, in our DFT code (1 atoms): 26 s on 8 vCPUs (AMD EPYC).", "the free atom in r²SCAN+rVV10, in our DFT code (1 atoms): 35 s on 8 vCPUs (AMD EPYC).", "the free atom in PBEsol, in our DFT code (1 atoms): 19 s on 8 vCPUs (AMD EPYC).", "the free atom in HSE06, in our DFT code (1 atoms): 29 s on 8 vCPUs (AMD EPYC).", "the free atom in DD-PBE0, in our DFT code (1 atoms): 46 s on 8 vCPUs (AMD EPYC 9755).", "the guest's own crystal, relaxed in r²SCAN, in our DFT code (2 atoms): 11 s on 8 vCPUs (AMD EPYC).", "the guest's own crystal, relaxed in r²SCAN+rVV10, in our DFT code (2 atoms): 11 s on 8 vCPUs (AMD EPYC).", "the guest's own crystal, relaxed in PBEsol, in our DFT code (2 atoms): 16 s on 8 vCPUs (AMD EPYC)."]}